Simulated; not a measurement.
{"property": "local vibrational modes of a defect", "host": "germanium", "formula": "Ge", "defect": "N on a site of Ge paired with Si on a site of Ge", "symbol": "N_Ge–Si_Ge", "charge": "0", "space_group_of_the_host": "Fd-3m", "series": ["Local modes of N on a site of Ge paired with another defect, in germanium", "Local modes of N_Ge–Si_Ge in germanium, by charge", "Local modes of N_Ge–Si_Ge(0) across hosts"], "method": "Every value is calculated by DFT, and not measured, in the plane-wave PAW program VASP 6.6.1, and is in the meta-GGA r²SCAN unless it's under another method's name. The cell has 64 sites, on the measured lattice (at 298 K, doi:10.1107/S0021889875010965), with a shifted 2×2×2 k-mesh, a cutoff of 500 eV and the PAW files Ge_d, N_GW_new and Si. Each run began with a rough one in PBEsol. The form and spin that it starts from were the lowest at this charge in HSE06, in a search of many sites, shapes and spins in our DFT code, on an earlier build, in which this charge is stable for some Fermi levels. That leaves out states whose carrier spreads into the host's bands. Such a search misses a lower form in about 4% of cases. r²SCAN relaxed that start, and moved each light atom (N#2 and Si#1) by ±0.02 Å along three axes. The other force constants began as the perfect supercell's in r²SCAN, with guessed springs for new bonds. Those that a local mode needs were then calculated, by further moves along it, until at least 95% of it lay along calculated moves. That analysis is by our own code. To compare methods, r²SCAN, the screened hybrid HSE06 and the GGAs PBEsol and RPBE were each set to relax the defect in a cell of 64 sites with one k-point, and to move it there along the highest of those modes, up to three (only the highest of a degenerate set), allowing for a small change in their shape. All keep that one lattice. Each method's own would change its values. There is no dispersion term, spin–orbit coupling, temperature or zero-point expansion of the lattice.", "lab_check": "For modes of heavier atoms, r²SCAN passed a check against 45 measured lines in semiconductors, with none in an oxide. It found no mode for one. Its harmonic values of the rest were 2.0% off on average and 9% at worst, and its changes between defects in one host were 8% off, with the right sign in 269 of the 270 that were over 3%. HSE06 was about 2% off, and PBEsol and RPBE 3 to 4% too low. Over both H and heavier atoms, 45 isotope shifts were 4.6% off. Most of the measured lines were read in abstracts, reviews and tables, and no mode in a gap of the host's bands was among them.", "known_error": "No larger cell was tried in this host. In silicon, a cell of this size with this k-mesh mostly gave wavenumbers up to 3% lower than one of 216 sites, and another structure for H beside Pt or Ag. Harder PAW files at 950 eV changed 115 defects' modes by 0.5% on average and 7% at most. Moving every atom changed three defects' by at most 0.2%. A mode near a band's edge can count as local in one cell and not in another, and one can be missed if it's weakly localised, above all in a gap, or if it lies mostly on a displaced neighbour. Under 1,000 cm⁻¹ HSE06's values, which come from its forces, are now and then rough. ", "definitions": "A local mode here lies outside the perfect crystal's phonon bands (over 1% above their top, or in a gap and 2.5% clear of them), and has at least 30% of its kinetic energy on the light atoms and their neighbours. The defect's other atoms may have modes of their own, which are given apart, and only where they were calculated and lie over 2% above the bands. The point group is that of the atoms within about 3 Å of the defect, to 0.05 Å. Modes that it makes degenerate are given as one, at their mean, since the cell's shape and its k-points can split them, and can lower the point group too. Wavenumbers are harmonic unless they're called anharmonic, and are for each element's commonest isotope. Whether a mode shows in infrared absorption or Raman scattering isn't calculated. A light atom's force constants and own wavenumbers are with every other atom held, along its three principal axes, and aren't lines of a spectrum. Its quartiles are those of the wavenumbers among which its kinetic energy along that axis is shared once all atoms move. Inside the host's bands these are rough, since they rest mostly on the perfect crystal's force constants, and are no sharp lines. A small v is a vacancy.", "notes": ["PBEsol has no values, as by our test it relaxed to another structure, or put the unpaired electrons elsewhere.", "RPBE has no values, as by our test it relaxed to another structure, or put the unpaired electrons elsewhere."], "structure_in_r²SCAN": {"shape": "One Si lies 0.45 Å from a 4-fold site of Ge, with 1 N at 1.80 Å and 3 Ge at 2.42 to 2.50 Å. One N lies 0.59 Å from a 4-fold site of Ge, with 1 Si at 1.80 Å and 2 Ge at 2.01 Å. Those two atoms are 1.80 Å apart.", "point_group": "Cs", "atoms_Å": {"Si#1": "0.000 0.000 0.000", "N#2": "-0.887 1.286 -0.886", "Ge#3": "-2.348 2.292 0.047", "Ge#4": "0.047 2.292 -2.349", "Ge#5": "1.539 1.049 1.539", "Ge#6": "-1.230 -1.630 1.442", "Ge#7": "1.442 -1.630 -1.231", "Ge#8": "-2.704 -0.410 -2.705"}, "largest_force_left_eV/Å": 0.008}, "electrons_in_r²SCAN": {"net_spin_μB": 1, "moments_in_the_atoms'_spheres_μB": {"N#2": 0.08, "Ge#8": 0.26}, "least_gap_within_one_spin_at_the_k_point_eV": 0.42, "energies_of_other_net_spins_above_it_unrelaxed_with_64_sites_and_one_k_point_eV": {"3 μB": 0.81}}, "top_of_the_host's_phonon_bands_in_r²SCAN": "297 cm⁻¹, from the force constants of a perfect cell of 216 sites.", "local_modes": [{"r²SCAN_wavenumber_cm⁻¹": 668, "degeneracy": 1, "lies": "125% above the host's phonon bands", "motion": "It's shared by Si#1 and N#2.", "shares_of_its_kinetic_energy": {"N#2": 0.75, "Si#1": 0.24}, "moves_for_a_longest_of_1": {"Si#1": "0.20 -0.28 0.20", "N#2": "-0.45 0.78 -0.44"}, "changes_of_bonds_with_those_moves": {"Si#1–N#2": 1.4, "N#2–Ge#3": -0.53, "N#2–Ge#4": -0.52, "Si#1–Ge#5": -0.15, "Si#1–Ge#6": -0.21, "Si#1–Ge#7": -0.21}, "direction_of_N#2's_move": "16° from a ⟨111⟩ direction", "isotopes_in_r²SCAN": [{"change": "¹⁵N in place of ¹⁴N at N#2", "wavenumber_cm⁻¹": 651, "shift_cm⁻¹": -16.8}, {"change": "³⁰Si in place of ²⁸Si at Si#1", "wavenumber_cm⁻¹": 663, "shift_cm⁻¹": -5.3}], "by_method_with_64_sites_and_one_k_point_cm⁻¹": {"r²SCAN": 666, "HSE06": 679}, "methods'_range_as_%_of_their_mean": 2.0}, {"r²SCAN_wavenumber_cm⁻¹": 491, "degeneracy": 1, "lies": "65% above the host's phonon bands", "shares_of_its_kinetic_energy": {"N#2": 0.85, "Si#1": 0.09, "Ge#3": 0.03, "Ge#4": 0.02}, "moves_for_a_longest_of_1": {"Si#1": "0.16 0.00 -0.16", "N#2": "-0.71 0.00 0.71", "Ge#3": "0.05 -0.02 -0.05", "Ge#4": "0.05 0.02 -0.05"}, "changes_of_bonds_with_those_moves": {"N#2–Ge#3": -0.91, "N#2–Ge#4": 0.91, "Si#1–Ge#6": 0.19, "Si#1–Ge#7": -0.19}, "direction_of_N#2's_move": "0° from a ⟨110⟩ direction", "isotopes_in_r²SCAN": [{"change": "¹⁵N in place of ¹⁴N at N#2", "wavenumber_cm⁻¹": 477, "shift_cm⁻¹": -14.1}, {"change": "³⁰Si in place of ²⁸Si at Si#1", "wavenumber_cm⁻¹": 489, "shift_cm⁻¹": -1.4}], "by_method_with_64_sites_and_one_k_point_cm⁻¹": {"r²SCAN": 475, "HSE06": 496}, "methods'_range_as_%_of_their_mean": 4.3}, {"r²SCAN_wavenumber_cm⁻¹": 375, "degeneracy": 1, "lies": "26% above the host's phonon bands", "motion": "It mainly stretches Ge#5–Si#1.", "shares_of_its_kinetic_energy": {"Si#1": 0.77, "Ge#5": 0.14, "N#2": 0.05}, "moves_for_a_longest_of_1": {"Si#1": "-0.54 -0.64 -0.54", "N#2": "0.16 0.29 0.16", "Ge#5": "0.16 0.13 0.16", "Ge#6": "0.06 0.06 0.00", "Ge#7": "0.00 0.06 0.06"}, "changes_of_bonds_with_those_moves": {"N#2–Ge#3": -0.12, "N#2–Ge#4": -0.12, "Si#1–Ge#5": 1.23, "Si#1–Ge#6": -0.44, "Si#1–Ge#7": -0.44}, "direction_of_Si#1's_move": "5° from a ⟨111⟩ direction", "isotopes_in_r²SCAN": [{"change": "¹⁵N in place of ¹⁴N at N#2", "wavenumber_cm⁻¹": 374, "shift_cm⁻¹": -0.6}, {"change": "³⁰Si in place of ²⁸Si at Si#1", "wavenumber_cm⁻¹": 365, "shift_cm⁻¹": -9.6}], "by_method_with_64_sites_and_one_k_point_cm⁻¹": {"r²SCAN": 381, "HSE06": 388}, "methods'_range_as_%_of_their_mean": 1.7}, {"r²SCAN_wavenumber_cm⁻¹": 336, "degeneracy": 1, "lies": "13% above the host's phonon bands", "shares_of_its_kinetic_energy": {"Si#1": 0.71, "Ge#7": 0.08, "Ge#6": 0.07, "N#2": 0.07, "Ge#3": 0.02}, "moves_for_a_longest_of_1": {"Si#1": "-0.73 0.05 0.68", "N#2": "-0.32 0.04 0.29", "Ge#3": "0.08 -0.06 -0.04", "Ge#4": "0.04 0.04 -0.06", "Ge#5": "0.05 0.00 -0.04", "Ge#6": "0.13 0.08 -0.11", "Ge#7": "0.12 -0.09 -0.13"}, "changes_of_bonds_with_those_moves": {"N#2–Ge#3": -0.49, "N#2–Ge#4": 0.42, "Si#1–Ge#6": -0.9, "Si#1–Ge#7": 0.99}, "direction_of_Si#1's_move": "3° from a ⟨110⟩ direction", "isotopes_in_r²SCAN": [{"change": "¹⁵N in place of ¹⁴N at N#2", "wavenumber_cm⁻¹": 336, "shift_cm⁻¹": -0.8}, {"change": "³⁰Si in place of ²⁸Si at Si#1", "wavenumber_cm⁻¹": 328, "shift_cm⁻¹": -8.0}]}, {"r²SCAN_wavenumber_cm⁻¹": 334, "degeneracy": 1, "lies": "13% above the host's phonon bands", "shares_of_its_kinetic_energy": {"Si#1": 0.54, "N#2": 0.16, "Ge#4": 0.09, "Ge#3": 0.08, "Ge#6": 0.04, "Ge#7": 0.03, "Ge#5": 0.02}, "moves_for_a_longest_of_1": {"Si#1": "-0.35 0.82 -0.45", "N#2": "-0.20 0.69 -0.25", "Ge#3": "0.15 -0.18 -0.02", "Ge#4": "-0.03 -0.19 0.16", "Ge#5": "0.07 -0.04 0.08", "Ge#6": "-0.03 -0.13 0.09", "Ge#7": "0.08 -0.12 -0.01"}, "changes_of_bonds_with_those_moves": {"Si#1–N#2": -0.27, "N#2–Ge#3": -0.58, "N#2–Ge#4": -0.66, "Si#1–Ge#5": 0.23, "Si#1–Ge#6": 0.78, "Si#1–Ge#7": 0.64}, "direction_of_Si#1's_move": "21° from a ⟨111⟩ direction", "isotopes_in_r²SCAN": [{"change": "¹⁵N in place of ¹⁴N at N#2", "wavenumber_cm⁻¹": 333, "shift_cm⁻¹": -1.9}, {"change": "³⁰Si in place of ²⁸Si at Si#1", "wavenumber_cm⁻¹": 328, "shift_cm⁻¹": -6.3}]}], "light_atoms_in_r²SCAN": [{"atom": "N#2", "neighbours_Å": {"Si#1": 1.796, "Ge#3": 2.005, "Ge#4": 2.006}, "principal_axes": [{"axis": "0.44 -0.78 0.44", "force_constant_eV/Å²": 18.3, "own_wavenumber_cm⁻¹": 596, "quartiles_cm⁻¹": [670, 670, 670]}, {"axis": "-0.71 0.00 0.71", "force_constant_eV/Å²": 11.1, "own_wavenumber_cm⁻¹": 464, "quartiles_cm⁻¹": [490, 490, 490]}, {"axis": "0.55 0.62 0.55", "force_constant_eV/Å²": 3.03, "own_wavenumber_cm⁻¹": 243, "quartiles_cm⁻¹": [200, 240, 270]}]}, {"atom": "Si#1", "neighbours_Å": {"N#2": 1.796, "Ge#5": 2.416, "Ge#6": 2.5, "Ge#7": 2.501}, "principal_axes": [{"axis": "-0.51 0.70 -0.51", "force_constant_eV/Å²": 17.9, "own_wavenumber_cm⁻¹": 417, "quartiles_cm⁻¹": [330, 330, 340]}, {"axis": "0.50 0.72 0.48", "force_constant_eV/Å²": 11.8, "own_wavenumber_cm⁻¹": 338, "quartiles_cm⁻¹": [370, 370, 370]}, {"axis": "0.70 -0.01 -0.71", "force_constant_eV/Å²": 11.1, "own_wavenumber_cm⁻¹": 329, "quartiles_cm⁻¹": [340, 340, 340]}]}], "bonds_by_method_with_64_sites_and_one_k_point_Å": {"Si#1–N#2": {"r²SCAN": 1.797, "HSE06": 1.798}}, "host_crystal": {"primitive_cell_Å": ["0.0000 2.8289 -2.8289", "-2.8285 -2.8288 0.0000", "0.0000 2.8289 2.8289"], "supercell_matrices": {"64 sites": [[2, 4, 2], [2, 0, 2], [2, 0, -2]]}}, "run_times": ["r²SCAN relaxation, force constants and local modes, in VASP, in the small cell, on a 2×2×2 k-mesh (64 atoms): 19,700 s on 32 vCPUs (AMD EPYC).", "r²SCAN relaxation and displacements, in VASP, in the small cell (64 atoms): 2,470 s on 32 vCPUs (Intel Xeon).", "HSE06 relaxation and displacements, in VASP, in the small cell (64 atoms): 9,503 s on 32 vCPUs (AMD EPYC).", "PBEsol relaxation and displacements, in VASP, in the small cell (64 atoms): 2,979 s on 32 vCPUs (AMD EPYC).", "RPBE relaxation and displacements, in VASP, in the small cell (64 atoms): 1,492 s on 32 vCPUs (AMD EPYC).", "r²SCAN single point at another spin, in VASP, in the small cell (64 atoms): 149 s on 32 vCPUs (AMD EPYC)."]}